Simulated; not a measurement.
{"formula": "HfPd5Au6", "space_group": "Immm", "property": "electric field gradients and quadrupole couplings", "method": {"name": "r²SCAN", "program": "our DFT code", "known_error": "These runs use's own PAW data, which differ from the ground state's."}, "notes": ["The gradients are for atoms at rest. Vzz is the tensor's principal value of largest size. A coupling is the size of eQVzz/h, for the isotope's tabulated quadrupole moment Q (Stone, IAEA, INDC(NDS)-0833, 2021). A site's number counts its element's sites in the structure's order.", "Spin–orbit coupling is left out, which can move the gradients at and beside Hf and Au. In our tests it moved some heavy elements' by next to nothing, and Bi's in Bi₂Se₃ by over half."], "caution": "Some of these results are doubtful; see the notes after them.", "values": {"sites": {"Hf": {"Vzz_1e21_V_per_m2": 6.16, "asymmetry": 0.46, "isotope": "177Hf", "quadrupole_coupling_size_MHz": 502, "highest_NQR_line_MHz": 105}, "Pd1": {"Vzz_1e21_V_per_m2": null}, "Pd2": {"Vzz_1e21_V_per_m2": 0.73, "asymmetry": 0.82, "isotope": "105Pd", "quadrupole_coupling_size_MHz": 11.6, "highest_NQR_line_MHz": 3.16}, "Pd3": {"Vzz_1e21_V_per_m2": -4.92, "asymmetry": 0.17, "isotope": "105Pd", "quadrupole_coupling_size_MHz": 78.5, "highest_NQR_line_MHz": 23.4}, "Au1": {"Vzz_1e21_V_per_m2": -5.76, "asymmetry": 0.98, "isotope": "197Au", "quadrupole_coupling_size_MHz": 76.2, "highest_NQR_line_MHz": 43.7}, "Au2": {"Vzz_1e21_V_per_m2": 9.7, "asymmetry": 0.2, "Vzz_axis": "along its bonds to Hf and Pd", "isotope": "197Au", "quadrupole_coupling_size_MHz": 128, "highest_NQR_line_MHz": 64.6}}}, "structure": {"cell": {"a": 4.042, "b": 8.015, "c": 12.223}, "sites": [["Hf", "2a", 0, 0, 0], ["Pd", "2d", 0.5, 0, 0.5], ["Pd", "4i", 0, 0, 0.3317], ["Pd", "4j", 0.5, 0, 0.1576], ["Au", "4h", 0, 0.242, 0.5], ["Au", "8l", 0, 0.2522, 0.1674]], "relaxed_in": "r²SCAN", "starting_structure": "a calculated one from the Alexandria database"}, "ground_state": {"method": "r²SCAN", "program": "our DFT code", "energy_above_hull_meV_per_atom": 57, "magnetic_order": "none"}, "notes_on_the_results": {"notes": ["In 10²¹ V/m², Vzz comes out as +0.72 (asymmetry 0.09) at Pd1. That isn't given as a value, since it changes much with the k-points.", "By Löwdin's projections in our DFT code, Au1's d orbitals hold 9.64 electrons, and dxy + dx²−y² − (dxz + dyz)/2 − dz² is −0.04, with z along the axis of Vzz; Au2's d orbitals hold 9.68 electrons, and dxy + dx²−y² − (dxz + dyz)/2 − dz² is +0.05, with z along the axis of Vzz. These counts move charge from anions to cations, so they compare only between sites with like neighbours, and to about 0.03 electron. A positive imbalance makes Vzz more positive, but uneven p orbitals, which aren't counted, often outweigh it.", "The gradient at Pd2 and Pd3 is what is left of large parts that cancel. In our repeats of gradients over 0.3 × 10²¹ V/m² that passed our other checks, our DFT code's and VASP's sizes differed by over a quarter at 3 of 36 sites of Pd.", "The gradient at Au1 and Au2 is less sure than the known error says. Those of linear gold(I) were 11 to 38% too small, and those of square-planar gold(III) up to 1.9 mm/s off, most of all where the measured one is near zero.", "At Hf, Pd2 and Pd3, a coarser mesh of k-points may change the gradient by up to a quarter, or by 0.04 × 10²¹ V/m² where it is small.", "Where the asymmetry is near 1, Vzz's sign and axis say little."]}, "run_times": {"this_property": ["Our DFT code, r²SCAN single point with electric field gradients (12 atoms, 1,080 k-points): 3.6 min on 4 vCPUs (Intel Xeon).", "Our DFT code, r²SCAN single point with electric field gradients on a coarser k-mesh as a check (12 atoms, 432 k-points): 77 s on 4 vCPUs (Intel Xeon).", "Our DFT code, r²SCAN single point (12 atoms, 432 k-points): 1.9 min on 4 vCPUs (Intel Xeon).", "Together these used 27 vCPU-minutes."]}}